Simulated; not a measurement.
{"formula": "TiTc", "space_group": "Pm-3m", "property": "relaxed structure and formation energy", "method": {"name": "r²SCAN", "program": "dft", "known_error": "On alloys and other crystals with few anions or none in our tests, it missed measured formation enthalpies by 0.05 eV per atom and volumes by 1.5% on average. Its competing phases and elements may have used one too. Put on one zero, their energies agreed within 0.13 meV per atom in nine of ten, but about one magnetic run in fifty ended in another state."}, "notes": ["A learned potential took the relaxation's first steps, and DFT finished it. No distortion of lower symmetry was looked for, except any that an order of spins or orbitals brings, so the crystal may be unstable against one.", "The hull is built from a list of measured and predicted phases of these elements, in the same method. Most of those were relaxed by a learned potential and then loosely by DFT, which in a few left the potential's cell as it was.", "In our tests the cohesive energies of 22 transition metals missed by 0.4 eV per atom on average, and a compound carries its elements' errors in proportion.", "The density takes Tc's mass number as 98.", "The states at the Fermi level are averaged over about 0.1 eV.", "The formation energy is relative to ω-Ti (lower in r²SCAN than its usual form) and hcp Tc.", "Our list of phases has no other structure of this formula, so none was compared.", "Technetium has no stable isotope, so this crystal is radioactive."], "values": {"formation_energy_eV_per_atom": -0.531, "energy_above_hull_meV_per_atom": 0, "cohesive_energy_eV_per_atom": 6.0, "band_gap_eV": 0.0, "states_at_fermi_level_per_eV_per_atom": 0.79, "unenhanced_sommerfeld_coefficient_mJ_per_K2_per_mol_of_atoms": 1.86, "density_g_per_cm3": 8.2, "volume_Å3_per_atom": 14.76, "magnetic_order": "none", "dimensions_of_bonding": 3, "is_polar": false, "nearest_neighbours_Å": {"Ti–Tc": 2.68}, "neighbours": {"Ti": "8 Tc at 2.68 Å and 6 Ti at 3.09 Å", "Tc": "8 Ti at 2.68 Å and 6 Tc at 3.09 Å"}, "lowest_mixture_of_other_formulas": [{"formula": "Ti3Tc2", "space_group": "I4/mmm", "share_of_atoms": 0.5, "formation_energy_eV_per_atom": -0.462, "structure_is_by_analogy": true}, {"formula": "Ti2Tc3", "space_group": "I4/mmm", "share_of_atoms": 0.5, "formation_energy_eV_per_atom": -0.505, "structure_is_by_analogy": true}], "energy_above_that_mixture_meV_per_atom": -48}, "measured": ["Measured at an unlisted temperature: a = 3.110 Å (Darby et al., Journal of the Less-Common Metals 4, 558, 1962; COD 1527274). The relaxed volume is 1.9% smaller.", "Measured: volume 15.04 Å³/atom (diffraction)."], "structure": {"cell": {"a": 3.09}, "sites": [["Ti", "1a", 0, 0, 0], ["Tc", "1b", 0.5, 0.5, 0.5]], "relaxed_in": "r²SCAN", "before_relaxation": {"source": "a measured one from the Crystallography Open Database", "space_group": "Pm-3m", "cell": {"a": 3.11}, "sites": [["Ti", "1a", 0, 0, 0], ["Tc", "1b", 0.5, 0.5, 0.5]]}}, "notes_on_the_results": {"notes": ["The relaxed crystal is itself among the listed phases, one from the Materials Project, and the Materials Project or the COD lists a sample in its space group.", "No lower state came from starting with parallel or opposed spins."]}, "run_times": {"relaxation_and_ground_state": ["r²SCAN single point, 12 runs: from 3 s (2 atoms, 2,048 k-points, spin-polarised, light settings) to 12 s (4 atoms, 1,024 k-points, spin-polarised, light settings) on 4 vCPUs (AMD EPYC), summing to 75 s.", "r²SCAN relaxation, 2 runs (2 atoms): 7 s (3,456 k-points, 4 steps) and 8 s (6,750 k-points, 3 steps) on 4 vCPUs (AMD EPYC).", "r²SCAN single point with band energies (2 atoms, 1,458 k-points, bands at 231 k-points): 4 s on 4 vCPUs (AMD EPYC).", "Together these used 6.3 vCPU-minutes."]}}